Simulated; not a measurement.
{"formula": "CoP3", "space_group": "Im-3", "property": "the elastic constants, and the bulk, shear and Young's moduli", "method": {"name": "small strains, starting from the crystal as relaxed in optB88-vdW", "program": "VASP 6.6.1", "run_in": "optB88-vdW", "as_run": ["VASP strained the relaxed crystal, in optB88-vdW."], "in_general": "The cell is strained slightly along each independent direction, its atoms are relaxed, and the elastic constants are read from the stresses, in the ground state's own method and magnetic order. The moduli are Hill's means for a dense polycrystal at 0 K. They say how a perfect crystal gives at first, and nothing of when it yields or breaks. Our DFT code, VASP or ABINIT gives the forces and stresses, and our own scripts fit the constants to them. Outside our DFT code they also relax the atoms, and they correct VASP's stress for its cutoff."}, "notes": ["VASP strained the relaxed crystal, in optB88-vdW."], "values": {"bulk_modulus_in_GPa": 144, "shear_modulus_in_GPa": 117, "Young's_modulus_in_GPa": 275}, "structure": {"cell": {"a": 7.758}, "sites": [["Co", "8c", 0.25, 0.25, 0.25], ["P", "24g", 0, 0.1455, 0.3472]], "relaxed_in": "optB88-vdW", "starting_structure": "a measured one from the Crystallography Open Database"}, "notes_on_the_results": {"notes": ["Elastic constants in GPa (atoms relaxed under strains of about 2%): C₁₁ = 311, C₁₂ = 60.1, C₄₄ = 111.", "A polycrystal, by Hill's mean: bulk modulus 144 GPa, shear modulus 117 GPa, Young's modulus 275 GPa, Poisson's ratio 0.18."]}, "run_times": {"this_calculation": ["The learned potential PET-OMat, finite-difference Hessian to precondition DFT's relaxation, 2 runs (16 atoms): 11 s each on 4 vCPUs (Intel Xeon).", "VASP, optB88-vdW relaxation in a fixed cell for the elastic constants, 2 runs (16 atoms, 9×9×9 k-mesh, 3 steps): 14 to 15 min each on 32 vCPUs.", "Together these used 16 vCPU-hours."]}}